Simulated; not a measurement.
{"formula": "V6Mo2Mn", "space_group": "C2/m", "property": "relaxed structure and formation energy", "method": {"name": "r²SCAN", "program": "dft", "known_error": "On magnetic metals in our tests, it missed measured formation enthalpies by 0.08 eV per atom and volumes by 2% on average. Its competing phases and elements may have used any of our builds. Put on one zero, their energies agreed within 0.13 meV per atom in nine of ten, but about one magnetic run in fifty ended in another state."}, "notes": ["A learned potential took the relaxation's first steps, and DFT finished it. No distortion of lower symmetry was looked for, except any that an order of spins or orbitals brings, so the crystal may be unstable against one.", "The hull is built from a list of measured and predicted phases of these elements, in the same method. Most of those were relaxed by a learned potential and then loosely by DFT, which in a few left the potential's cell as it was.", "In our tests the cohesive energies of 22 transition metals missed by 0.4 eV per atom on average, and a compound carries its elements' errors in proportion.", "The states at the Fermi level are averaged over about 0.1 eV.", "A label such as V1 counts that element's sites, in the structure's order.", "The formation energy is relative to bcc V, bcc Mo and antiferromagnetic δ-Mn (lower in r²SCAN than its usual form).", "Our list of phases has no other structure of this formula, so none was compared.", "r²SCAN can give a metal moments that are too large, or that the real one lacks, and can choose the wrong order."], "values": {"formation_energy_eV_per_atom": -0.06, "energy_above_hull_meV_per_atom": 62, "cohesive_energy_eV_per_atom": 4.78, "band_gap_eV": 0.0, "states_at_fermi_level_per_eV_per_atom": 0.89, "unenhanced_sommerfeld_coefficient_mJ_per_K2_per_mol_of_atoms": 2.09, "density_g_per_cm3": 7.55, "volume_Å3_per_atom": 13.51, "magnetic_order": "antiferromagnetic", "kind_of_order_is_decided_in_this_method": true, "net_moment_μB_per_formula_unit": 0.0, "dimensions_of_bonding": 3, "is_polar": false, "nearest_neighbours_Å": {"V–V": 2.52, "V–Mo": 2.53, "V–Mn": 2.54}, "neighbours": {"V1": "4 Mo (1 at 2.53, 2 at 3.00 and 1 at 3.01 Å), 1 Mn at 2.57 Å and 9 V at 2.59 to 2.99 Å", "V2": "3 Mn (1 at 2.54 and 2 at 3.00 Å), 4 Mo (1 at 2.57, 1 at 2.58 and 2 at 3.01 Å) and 7 V (5 at 2.60 to 2.63 and 2 at 2.95 to 3.00 Å)", "V3": "10 V (5 at 2.52 to 2.64 and 5 at 2.99 to 3.01 Å), 3 Mo (1 at 2.55 and 2 at 2.64 Å) and 1 Mn at 3.02 Å", "Mo": "11 V (6 at 2.53 to 2.64 and 5 at 3.00 to 3.01 Å), 2 Mn at 2.64 Å and 1 Mo at 3.04 Å", "Mn": "10 V (4 at 2.54 to 2.57 and 6 at 3.00 to 3.02 Å) and 4 Mo at 2.64 Å"}, "lowest_mixture_of_other_formulas": [{"formula": "V3Mo2", "space_group": "R-3m", "share_of_atoms": 0.511, "formation_energy_eV_per_atom": -0.121, "structure_is_by_analogy": true}, {"formula": "V14Mo", "space_group": "P-1", "share_of_atoms": 0.267, "formation_energy_eV_per_atom": -0.04, "structure_is_from": "our own calculations"}, {"formula": "VMn", "space_group": "Pm-3m", "share_of_atoms": 0.222, "formation_energy_eV_per_atom": -0.224, "structure_is_from": "the Materials Project"}], "energy_above_that_mixture_meV_per_atom": 62}, "structure": {"cell": {"a": 8.822, "b": 4.327, "c": 7.725, "beta": 124.45}, "sites": [["V", "4i", 0.0042, 0, 0.6705], ["V", "4i", 0.331, 0, 0.1077], ["V", "4i", 0.3361, 0, 0.4476], ["Mo", "4i", 0.3322, 0, 0.7747], ["Mn", "2a", 0, 0, 0]], "relaxed_in": "r²SCAN", "before_relaxation": {"source": "a calculated one from the Alexandria database", "space_group": "C2/m", "cell": {"a": 8.86, "b": 4.333, "c": 7.742, "beta": 124.49}, "sites": [["V", "4i", 0.0033, 0, 0.6728], ["V", "4i", 0.3286, 0, 0.108], ["V", "4i", 0.3368, 0, 0.4481], ["Mo", "4i", 0.3334, 0, 0.7773], ["Mn", "2a", 0, 0, 0]]}}, "run_times": {"relaxation_and_ground_state": ["The learned potential PET-OMat, first guess at the structure, which DFT may not use (9 atoms): 14 s on 4 vCPUs (AMD EPYC).", "r²SCAN single point, 5 runs (9 atoms): from 16 s (375 k-points, light settings) to 28 s (81 k-points, spin-polarised) on 4 vCPUs (AMD EPYC), summing to 95 s.", "r²SCAN single point, 21 runs: from 9 s (9 atoms, 324 k-points, spin-polarised, light settings) to 64 s (18 atoms, 225 k-points, spin-polarised, light settings) on 16 vCPUs (AMD EPYC), summing to 7.5 min.", "r²SCAN relaxation, 8 runs: from 16 s (9 atoms, 324 k-points, 7 steps) to 94 s (18 atoms, 384 k-points, spin-polarised, 5 steps) on 16 vCPUs (AMD EPYC), summing to 6.0 min.", "r²SCAN single point (9 atoms, 324 k-points, spin-polarised, light settings): 2.3 min on 16 vCPUs (AMD EPYC).", "r²SCAN single point (9 atoms, 81 k-points, spin-polarised): 3.1 min on 4 vCPUs (AMD EPYC).", "r²SCAN single point with band energies (18 atoms, 384 k-points, bands at 265 k-points, spin-polarised): 57 s on 16 vCPUs (AMD EPYC).", "Together these used 4.8 vCPU-hours."]}}